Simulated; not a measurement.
{"material": "amorphous B₀.₅Si₀.₅O₀.₃₉N₀.₉₁ on GaN", "family": "amorphous insulators on GaN and silicon carbide", "design": {"channel": "GaN", "host": "Si", "guest": "B", "share": 0.5, "nitrogen": 0.7}, "what": "one periodic stack of amorphous B₀.₅Si₀.₅O₀.₃₉N₀.₉₁ and GaN(0001), with two interfaces", "formula": "Ga120B31H18N181O26Si31", "method": "Quenched from the melt with the learned potential PET-MAD, and partly relaxed in r²SCAN with the channel's inner planes held. The barriers use this stack's line-up, HSE06 edges for the channel, and dielectric-dependent PBE0 edges for the vibrating glass. The channel is two mirrored halves, whose backs are capped with hydrogen and face each other across a gap.", "check_against_measurements": {"summary": "Barriers for holes were compared with 18 photoemission values from three groups, mostly of simple oxides on GaN. A change of insulator within one group's values was 0.63 eV off, against 1.03 eV for predicting no change, but among the metal oxides alone it was hardly better than predicting no change. Barriers for electrons failed the same check (1.6 eV off, no better than no change), and oxynitrides, the interface's own dipole and the other properties are unchecked.", "properties": {"barrier for holes": {"bar": "missed, with an error in a change of 0.63 eV, where 0.5 was allowed and predicting no change gives 1.03", "least_change_taken_as_resolved": "0.65 eV"}}, "failed": {"barrier for electrons": "an error in a change of 1.63 eV, against a bar of 0.50 and 1.60 for predicting no change"}}, "known_limit": "Against 12 measured cases on GaN and SiC, ten of this method's conduction edges were within about 0.8 eV, as often high as low. MgO's was about 3 eV too low, and that of an oxide of Al and Ti 1.5 eV too high. So a change in the barrier for electrons between insulators was no better than predicting none.", "caveats": ["By our own rule, a cell is partly crystallised if its cations' strongest Bragg peak is over half a perfect crystal's. Glassy ones have 0.15 to 0.4 of it, and some lie between.", "The hybrid's gaps of these glasses can miss those of real films by about 2 eV either way. Silica's is 9.9 eV against a measured 8.9 (Afanas'ev and Stesmans, 2000), and MgO's barriers on GaN are 2.3 eV for holes and 0.1 for electrons, against a measured 1.2 and 2.8 (Supardan and colleagues, 2019)."], "against_photoemission": "This very pair wasn't compared. In the check's Si₃N₄ on GaN, the barrier for holes is 0.53 eV above one group's measured value. Nitrogen moves the valence edge, and this design may miss by another amount.", "quench_ps": 13.8, "partly_crystallised": false, "strongest_bragg_peak_of_the_cations": 0.159, "barriers_ev": {"electrons": 3.773, "holes": -0.705}, "r2scan_gap_at_one_k_point_ev": 0.094, "largest_force_left_ev_angstrom": 0.093, "structure_from_learned_potential": {"lattice_angstrom": [[9.567, 5.524, 0.0], [-9.567, 5.524, 0.0], [0.0, 0.0, 47.187]], "sites_fractional": [["Ga", 0.0019, 0.4996, 0.5885], ["Ga", 0.1683, 0.8372, 0.5926], ["Ga", 0.0008, 0.0033, 0.5929], ["Ga", 0.1775, 0.3379, 0.5973], ["Ga", 0.3464, 0.6693, 0.5965], ["Ga", 0.3368, 0.1686, 0.5926], ["Ga", 0.51, 0.4989, 0.5935], ["Ga", 0.6762, 0.831, 0.5968], ["Ga", 0.5017, 0.001, 0.5927], ["Ga", 0.6726, 0.3311, 0.5937], ["Ga", 0.8445, 0.6732, 0.597], ["Ga", 0.828, 0.1604, 0.5911], ["N", 0.1727, 0.6685, 0.5825], ["N", 0.3341, 0.9998, 0.5797], ["N", 0.1709, 0.1725, 0.5807], ["N", 0.3417, 0.5018, 0.5814], ["N", 0.5085, 0.8348, 0.5824], ["N", 0.505, 0.3291, 0.5803], ["N", 0.6761, 0.6676, 0.5815], ["N", 0.8358, 0.9989, 0.5798], ["N", 0.6669, 0.1642, 0.5781], ["N", 0.8372, 0.504, 0.5813], ["N", 0.0034, 0.8367, 0.5799], ["N", 0.0035, 0.3313, 0.5833], ["Ga", 0.1695, 0.6687, 0.5392], ["Ga", 0.3337, 0.0005, 0.5386], ["Ga", 0.1672, 0.1677, 0.5394], ["Ga", 0.3345, 0.5001, 0.54], ["Ga", 0.5019, 0.8333, 0.5402], ["Ga", 0.5004, 0.3326, 0.539], ["Ga", 0.6684, 0.6676, 0.54], ["Ga", 0.833, 0.9985, 0.5389], ["Ga", 0.666, 0.1663, 0.538], ["Ga", 0.832, 0.5011, 0.5391], ["Ga", 0.9996, 0.8333, 0.539], ["Ga", 0.0011, 0.3316, 0.5391], ["N", 0.0, 0.5, 0.526], ["N", 0.1667, 0.8333, 0.526], ["N", 0.0, 0.0, 0.526], ["N", 0.1667, 0.3333, 0.526], ["N", 0.3333, 0.6667, 0.526], ["N", 0.3333, 0.1667, 0.526], ["N", 0.5, 0.5, 0.526], ["N", 0.6667, 0.8333, 0.526], ["N", 0.5, 0.0, 0.526], ["N", 0.6667, 0.3333, 0.526], ["N", 0.8333, 0.6667, 0.526], ["N", 0.8333, 0.1667, 0.526], ["Ga", 0.0, 0.5, 0.4845], ["Ga", 0.1667, 0.8333, 0.4845], ["Ga", 0.0, 0.0, 0.4845], ["Ga", 0.1667, 0.3333, 0.4845], ["Ga", 0.3333, 0.6667, 0.4845], ["Ga", 0.3333, 0.1667, 0.4845], ["Ga", 0.5, 0.5, 0.4845], ["Ga", 0.6667, 0.8333, 0.4845], ["Ga", 0.5, 0.0, 0.4845], ["Ga", 0.6667, 0.3333, 0.4845], ["Ga", 0.8333, 0.6667, 0.4845], ["Ga", 0.8333, 0.1667, 0.4845], ["N", 0.1667, 0.6667, 0.471], ["N", 0.3333, 1.0, 0.471], ["N", 0.1667, 0.1667, 0.471], ["N", 0.3333, 0.5, 0.471], ["N", 0.5, 0.8333, 0.471], ["N", 0.5, 0.3333, 0.471], ["N", 0.6667, 0.6667, 0.471], ["N", 0.8333, 1.0, 0.471], ["N", 0.6667, 0.1667, 0.471], ["N", 0.8333, 0.5, 0.471], ["N", 0.0, 0.8333, 0.471], ["N", 1.0, 0.3333, 0.471], ["Ga", 0.1667, 0.6667, 0.4295], ["Ga", 0.3333, 1.0, 0.4295], ["Ga", 0.1667, 0.1667, 0.4295], ["Ga", 0.3333, 0.5, 0.4295], ["Ga", 0.5, 0.8333, 0.4295], ["Ga", 0.5, 0.3333, 0.4295], ["Ga", 0.6667, 0.6667, 0.4295], ["Ga", 0.8333, 1.0, 0.4295], ["Ga", 0.6667, 0.1667, 0.4295], ["Ga", 0.8333, 0.5, 0.4295], ["Ga", 0.0, 0.8333, 0.4295], ["Ga", 1.0, 0.3333, 0.4295], ["N", 0.0, 0.5, 0.4159], ["N", 0.1667, 0.8333, 0.4159], ["N", 0.0, 0.0, 0.4159], ["N", 0.1667, 0.3333, 0.4159], ["N", 0.3333, 0.6667, 0.4159], ["N", 0.3333, 0.1667, 0.4159], ["N", 0.5, 0.5, 0.4159], ["N", 0.6667, 0.8333, 0.4159], ["N", 0.5, 0.0, 0.4159], ["N", 0.6667, 0.3333, 0.4159], ["N", 0.8333, 0.6667, 0.4159], ["N", 0.8333, 0.1667, 0.4159], ["Ga", 0.0, 0.5, 0.3744], ["Ga", 0.1667, 0.8333, 0.3744], ["Ga", 0.0, 0.0, 0.3744], ["Ga", 0.1667, 0.3333, 0.3744], ["Ga", 0.3333, 0.6667, 0.3744], ["Ga", 0.3333, 0.1667, 0.3744], ["Ga", 0.5, 0.5, 0.3744], ["Ga", 0.6667, 0.8333, 0.3744], ["Ga", 0.5, 0.0, 0.3744], ["Ga", 0.6667, 0.3333, 0.3744], ["Ga", 0.8333, 0.6667, 0.3744], ["Ga", 0.8333, 0.1667, 0.3744], ["N", 0.1667, 0.6667, 0.3609], ["N", 0.3333, 1.0, 0.3609], ["N", 0.1667, 0.1667, 0.3609], ["N", 0.3333, 0.5, 0.3609], ["N", 0.5, 0.8333, 0.3609], ["N", 0.5, 0.3333, 0.3609], ["N", 0.6667, 0.6667, 0.3609], ["N", 0.8333, 1.0, 0.3609], ["N", 0.6667, 0.1667, 0.3609], ["N", 0.8333, 0.5, 0.3609], ["N", 0.0, 0.8333, 0.3609], ["N", 1.0, 0.3333, 0.3609], ["H", 0.3333, 1.0, 0.3393], ["H", 0.1667, 0.1667, 0.3393], ["H", 0.3333, 0.5, 0.3393], ["H", 0.5, 0.8333, 0.3393], ["H", 0.6667, 0.6667, 0.3393], ["H", 0.6667, 0.1667, 0.3393], ["H", 0.8333, 0.5, 0.3393], ["H", 0.0, 0.8333, 0.3393], ["H", 1.0, 0.3333, 0.3393], ["Ga", 0.0071, 0.4991, 0.0021], ["Ga", 0.169, 0.8303, 0.0015], ["Ga", 0.0025, 1.0, 0.9976], ["Ga", 0.1751, 0.3343, 0.9959], ["Ga", 0.3356, 0.6685, 0.9991], ["Ga", 0.3441, 0.1666, 0.0026], ["Ga", 0.5101, 0.5058, 0.0009], ["Ga", 0.6677, 0.8312, 0.0003], ["Ga", 0.5024, 1.0, 0.9986], ["Ga", 0.6694, 0.3324, 0.002], ["Ga", 0.8348, 0.665, 0.0087], ["Ga", 0.8384, 0.1731, 0.9973], ["N", 0.1698, 0.6675, 0.015], ["N", 0.335, 0.9949, 0.0147], ["N", 0.1717, 0.1662, 0.0112], ["N", 0.3399, 0.5023, 0.0121], ["N", 0.503, 0.8343, 0.0129], ["N", 0.5062, 0.3391, 0.015], ["N", 0.672, 0.6714, 0.0164], ["N", 0.8368, 0.0027, 0.0108], ["N", 0.6681, 0.165, 0.0131], ["N", 0.8386, 0.4998, 0.0155], ["N", 0.0027, 0.8351, 0.0134], ["N", 0.0072, 0.3288, 0.0138], ["Ga", 0.1674, 0.6667, 0.0557], ["Ga", 0.3343, 0.9992, 0.0556], ["Ga", 0.1672, 0.1679, 0.054], ["Ga", 0.3332, 0.4999, 0.0542], ["Ga", 0.4996, 0.8334, 0.0546], ["Ga", 0.5011, 0.3347, 0.0559], ["Ga", 0.6653, 0.6672, 0.057], ["Ga", 0.8341, 0.0012, 0.0539], ["Ga", 0.6667, 0.1655, 0.0548], ["Ga", 0.8342, 0.4983, 0.0568], ["Ga", 0.0026, 0.836, 0.056], ["Ga", 0.0011, 0.3315, 0.0547], ["N", 0.0, 0.5, 0.0686], ["N", 0.1667, 0.8333, 0.0686], ["N", 0.0, 0.0, 0.0686], ["N", 0.1667, 0.3333, 0.0686], ["N", 0.3333, 0.6667, 0.0686], ["N", 0.3333, 0.1667, 0.0686], ["N", 0.5, 0.5, 0.0686], ["N", 0.6667, 0.8333, 0.0686], ["N", 0.5, 0.0, 0.0686], ["N", 0.6667, 0.3333, 0.0686], ["N", 0.8333, 0.6667, 0.0686], ["N", 0.8333, 0.1667, 0.0686], ["Ga", 0.0, 0.5, 0.1101], ["Ga", 0.1667, 0.8333, 0.1101], ["Ga", 0.0, 0.0, 0.1101], ["Ga", 0.1667, 0.3333, 0.1101], ["Ga", 0.3333, 0.6667, 0.1101], ["Ga", 0.3333, 0.1667, 0.1101], ["Ga", 0.5, 0.5, 0.1101], ["Ga", 0.6667, 0.8333, 0.1101], ["Ga", 0.5, 0.0, 0.1101], ["Ga", 0.6667, 0.3333, 0.1101], ["Ga", 0.8333, 0.6667, 0.1101], ["Ga", 0.8333, 0.1667, 0.1101], ["N", 0.1667, 0.6667, 0.1236], ["N", 0.3333, 1.0, 0.1236], ["N", 0.1667, 0.1667, 0.1236], ["N", 0.3333, 0.5, 0.1236], ["N", 0.5, 0.8333, 0.1236], ["N", 0.5, 0.3333, 0.1236], ["N", 0.6667, 0.6667, 0.1236], ["N", 0.8333, 1.0, 0.1236], ["N", 0.6667, 0.1667, 0.1236], ["N", 0.8333, 0.5, 0.1236], ["N", 0.0, 0.8333, 0.1236], ["N", 1.0, 0.3333, 0.1236], ["Ga", 0.1667, 0.6667, 0.1651], ["Ga", 0.3333, 1.0, 0.1651], ["Ga", 0.1667, 0.1667, 0.1651], ["Ga", 0.3333, 0.5, 0.1651], ["Ga", 0.5, 0.8333, 0.1651], ["Ga", 0.5, 0.3333, 0.1651], ["Ga", 0.6667, 0.6667, 0.1651], ["Ga", 0.8333, 1.0, 0.1651], ["Ga", 0.6667, 0.1667, 0.1651], ["Ga", 0.8333, 0.5, 0.1651], ["Ga", 0.0, 0.8333, 0.1651], ["Ga", 1.0, 0.3333, 0.1651], ["N", 0.0, 0.5, 0.1787], ["N", 0.1667, 0.8333, 0.1787], ["N", 0.0, 0.0, 0.1787], ["N", 0.1667, 0.3333, 0.1787], ["N", 0.3333, 0.6667, 0.1787], ["N", 0.3333, 0.1667, 0.1787], ["N", 0.5, 0.5, 0.1787], ["N", 0.6667, 0.8333, 0.1787], ["N", 0.5, 0.0, 0.1787], ["N", 0.6667, 0.3333, 0.1787], ["N", 0.8333, 0.6667, 0.1787], ["N", 0.8333, 0.1667, 0.1787], ["Ga", 0.0, 0.5, 0.2202], ["Ga", 0.1667, 0.8333, 0.2202], ["Ga", 0.0, 0.0, 0.2202], ["Ga", 0.1667, 0.3333, 0.2202], ["Ga", 0.3333, 0.6667, 0.2202], ["Ga", 0.3333, 0.1667, 0.2202], ["Ga", 0.5, 0.5, 0.2202], ["Ga", 0.6667, 0.8333, 0.2202], ["Ga", 0.5, 0.0, 0.2202], ["Ga", 0.6667, 0.3333, 0.2202], ["Ga", 0.8333, 0.6667, 0.2202], ["Ga", 0.8333, 0.1667, 0.2202], ["N", 0.1667, 0.6667, 0.2337], ["N", 0.3333, 1.0, 0.2337], ["N", 0.1667, 0.1667, 0.2337], ["N", 0.3333, 0.5, 0.2337], ["N", 0.5, 0.8333, 0.2337], ["N", 0.5, 0.3333, 0.2337], ["N", 0.6667, 0.6667, 0.2337], ["N", 0.8333, 1.0, 0.2337], ["N", 0.6667, 0.1667, 0.2337], ["N", 0.8333, 0.5, 0.2337], ["N", 0.0, 0.8333, 0.2337], ["N", 1.0, 0.3333, 0.2337], ["H", 0.3333, 1.0, 0.2553], ["H", 0.1667, 0.1667, 0.2553], ["H", 0.3333, 0.5, 0.2553], ["H", 0.5, 0.8333, 0.2553], ["H", 0.6667, 0.6667, 0.2553], ["H", 0.6667, 0.1667, 0.2553], ["H", 0.8333, 0.5, 0.2553], ["H", 0.0, 0.8333, 0.2553], ["H", 1.0, 0.3333, 0.2553], ["N", 0.7741, 0.693, 0.7816], ["N", 0.4815, 0.6754, 0.7801], ["N", 0.8035, 0.1274, 0.8673], ["Si", 0.753, 0.3471, 0.6889], ["N", 0.7397, 0.9207, 0.7779], ["N", 0.4053, 0.3661, 0.6764], ["O", 0.6609, 0.4011, 0.6735], ["B", 0.4292, 0.0917, 0.9484], ["N", 0.2942, 0.6663, 0.9596], ["B", 0.797, 0.0039, 0.7999], ["N", 0.3265, 0.2143, 0.7195], ["Si", 0.0692, 0.5794, 0.6898], ["N", 0.8398, 0.5159, 0.7505], ["N", 0.0289, 0.8807, 0.8332], ["B", 0.2438, 0.2935, 0.9343], ["B", 0.1965, 0.1222, 0.7057], ["N", 0.8825, 0.0516, 0.9235], ["Si", 0.0591, 0.8227, 0.8635], ["B", 0.0319, 0.7609, 0.6498], ["N", 0.8937, 0.704, 0.6365], ["N", 0.6571, 0.012, 0.9196], ["B", 0.4175, 0.3436, 0.7068], ["B", 0.4346, 0.9402, 0.6936], ["B", 0.8743, 0.2832, 0.8689], ["B", 0.9197, 0.1819, 0.7479], ["N", 0.6975, 0.1767, 0.6784], ["O", 0.0051, 0.3458, 0.8808], ["N", 0.951, 0.7232, 0.7259], ["Si", 0.6873, 0.8141, 0.8429], ["Si", 0.7837, 0.7282, 0.8936], ["B", 0.966, 0.604, 0.7349], ["N", 0.0824, 0.5855, 0.7264], ["Si", 0.9393, 0.5273, 0.8366], ["O", 0.5536, 0.8251, 0.8307], ["B", 0.3393, 0.5388, 0.7777], ["N", 0.2002, 0.9522, 0.8833], ["N", 0.15, 0.1597, 0.9197], ["N", 0.8754, 0.4156, 0.9128], ["N", 0.8143, 0.5614, 0.8241], ["Si", 0.9871, 0.0187, 0.6682], ["N", 0.3341, 0.6437, 0.6356], ["B", 0.9819, 0.777, 0.6975], ["Si", 0.764, 0.4284, 0.8878], ["Si", 0.8536, 0.3646, 0.9482], ["O", 0.7353, 0.6984, 0.926], ["O", 0.5205, 0.4553, 0.7208], ["N", 0.5257, 0.9967, 0.7192], ["B", 0.5089, 0.1078, 0.8425], ["N", 0.3024, 0.4051, 0.7854], ["Si", 0.4274, 0.9266, 0.7499], ["O", 0.9169, 0.447, 0.6825], ["O", 0.0641, 0.095, 0.8667], ["O", 0.1292, 0.0026, 0.7218], ["N", 0.1947, 0.3634, 0.955], ["N", 0.2103, 0.3675, 0.6379], ["B", 0.7767, 0.6535, 0.8093], ["N", 0.4942, 0.0386, 0.632], ["O", 0.3735, 0.0119, 0.6816], ["O", 0.088, 0.163, 0.8149], ["Si", 0.1615, 0.2496, 0.7855], ["Si", 0.792, 0.7528, 0.6576], ["Si", 0.1636, 0.502, 0.9485], ["B", 0.6616, 0.4651, 0.9588], ["N", 0.6495, 0.6319, 0.6767], ["Si", 0.6335, 0.1316, 0.7956], ["N", 0.4755, 0.0382, 0.8662], ["O", 0.3441, 0.2341, 0.8791], ["Si", 0.6583, 0.7504, 0.7698], ["B", 0.7441, 0.5908, 0.8471], ["B", 0.7661, 0.3624, 0.7503], ["N", 0.17, 0.8843, 0.6353], ["Si", 0.2597, 0.2665, 0.6569], ["N", 0.0073, 0.2528, 0.7705], ["N", 0.5099, 0.9515, 0.7826], ["N", 0.0228, 0.9761, 0.9561], ["N", 0.4025, 0.8036, 0.6838], ["B", 0.6621, 0.6839, 0.9504], ["O", 0.7445, 0.0736, 0.6286], ["O", 0.2838, 0.6947, 0.8125], ["N", 0.7179, 0.3849, 0.9614], ["O", 0.4242, 0.1763, 0.9681], ["Si", 0.256, 0.0872, 0.7457], ["O", 0.1891, 0.1318, 0.7705], ["B", 0.7757, 0.9838, 0.645], ["Si", 0.6941, 0.1305, 0.7141], ["N", 0.0335, 0.0225, 0.6327], ["N", 0.3817, 0.8595, 0.913], ["O", 0.6081, 0.3447, 0.9013], ["N", 0.6051, 0.5454, 0.9638], ["N", 0.6923, 0.7096, 0.7359], ["N", 0.0527, 0.7249, 0.6786], ["O", 0.3859, 0.3533, 0.9276], ["B", 0.154, 0.0126, 0.634], ["O", 0.5662, 0.4754, 0.6286], ["B", 0.5166, 0.9521, 0.9281], ["O", 0.7314, 0.3014, 0.6282], ["N", 0.8147, 0.1955, 0.9576], ["N", 0.169, 0.843, 0.9581], ["B", 0.8092, 0.0911, 0.839], ["O", 0.8602, 0.0523, 0.6675], ["O", 0.6533, 0.7894, 0.9622], ["N", 0.8315, 0.1241, 0.7274], ["N", 0.3367, 0.7585, 0.7363], ["N", 0.7215, 0.8369, 0.8791], ["O", 0.3294, 0.9993, 0.7542], ["N", 0.5494, 0.1751, 0.8179], ["B", 0.0117, 0.4316, 0.9024], ["Si", 0.9143, 0.3114, 0.7918], ["Si", 0.7667, 0.998, 0.8946], ["B", 0.0146, 0.0653, 0.9326], ["N", 0.8316, 0.9741, 0.8301], ["Si", 0.8073, 0.6572, 0.7484], ["N", 0.0242, 0.4776, 0.81], ["N", 0.7333, 0.8465, 0.6364], ["Si", 0.3495, 0.0164, 0.6479], ["N", 0.8288, 0.3793, 0.8582], ["Si", 0.5692, 0.4676, 0.6622], ["Si", 0.4555, 0.7889, 0.8017], ["N", 0.6954, 0.6737, 0.8323], ["N", 0.7469, 0.5725, 0.8768], ["Si", 0.5813, 0.6181, 0.7102], ["B", 0.4018, 0.7361, 0.7114], ["N", 0.1955, 0.5595, 0.6731], ["N", 0.4077, 0.11, 0.9196], ["O", 0.9507, 0.8078, 0.8907], ["N", 0.9221, 0.8563, 0.6823], ["Si", 0.1869, 0.1052, 0.887], ["Si", 0.0194, 0.0235, 0.835], ["Si", 0.6613, 0.1515, 0.6439], ["B", 0.2069, 0.6313, 0.7452], ["Si", 0.3643, 0.9827, 0.8926], ["N", 0.0096, 0.478, 0.9631], ["O", 0.1386, 0.5097, 0.9145], ["Si", 0.3043, 0.8134, 0.9461], ["N", 0.141, 0.1486, 0.681], ["O", 0.0455, 0.6651, 0.8568], ["N", 0.2953, 0.1384, 0.6361], ["Si", 0.4426, 0.2704, 0.9071], ["N", 0.7157, 0.2945, 0.7238], ["N", 0.7595, 0.2796, 0.7752], ["N", 0.2128, 0.5624, 0.7701], ["B", 0.2355, 0.505, 0.6478], ["B", 0.3205, 0.6914, 0.6634], ["N", 0.7983, 0.1428, 0.8106], ["B", 0.7851, 0.0883, 0.9373], ["O", 0.4494, 0.6447, 0.7116], ["B", 0.1723, 0.5786, 0.7983], ["B", 0.0996, 0.912, 0.9539], ["N", 0.4619, 0.9756, 0.9571]]}, "structure_after_r2scan": {"lattice_angstrom": [[9.567, 5.524, 0.0], [-9.567, 5.524, 0.0], [0.0, 0.0, 47.187]], "sites_fractional": [["Ga", 0.9974, 0.499, 0.5893], ["Ga", 0.1632, 0.8371, 0.5935], ["Ga", 0.9946, 0.0021, 0.5935], ["Ga", 0.1723, 0.3369, 0.5977], ["Ga", 0.3407, 0.6676, 0.5972], ["Ga", 0.3317, 0.1682, 0.5935], ["Ga", 0.5043, 0.4983, 0.5939], ["Ga", 0.6694, 0.8291, 0.5971], ["Ga", 0.4961, 0.0007, 0.5933], ["Ga", 0.6683, 0.3304, 0.5939], ["Ga", 0.8391, 0.6728, 0.5974], ["Ga", 0.8219, 0.159, 0.592], ["N", 0.1679, 0.6685, 0.5826], ["N", 0.3287, 0.9996, 0.5798], ["N", 0.1665, 0.1717, 0.5808], ["N", 0.3368, 0.5011, 0.5814], ["N", 0.503, 0.834, 0.5825], ["N", 0.5007, 0.3285, 0.5805], ["N", 0.6708, 0.6666, 0.5815], ["N", 0.8301, 0.9979, 0.58], ["N", 0.6622, 0.1633, 0.5781], ["N", 0.8328, 0.5032, 0.5813], ["N", 0.9992, 0.8362, 0.58], ["N", 0.9983, 0.3301, 0.5831], ["Ga", 0.1689, 0.6687, 0.5396], ["Ga", 0.333, 0.0005, 0.539], ["Ga", 0.1668, 0.1677, 0.5397], ["Ga", 0.334, 0.5001, 0.5402], ["Ga", 0.5013, 0.8333, 0.5406], ["Ga", 0.4998, 0.3324, 0.5394], ["Ga", 0.6679, 0.6675, 0.5403], ["Ga", 0.8326, 0.9985, 0.5392], ["Ga", 0.6656, 0.166, 0.5382], ["Ga", 0.8317, 0.5012, 0.5394], ["Ga", 0.9993, 0.8334, 0.5394], ["Ga", 0.0006, 0.3315, 0.5396], ["N", 0.0, 0.5, 0.526], ["N", 0.1667, 0.8333, 0.526], ["N", 0.0, 0.0, 0.526], ["N", 0.1667, 0.3333, 0.526], ["N", 0.3333, 0.6667, 0.526], ["N", 0.3333, 0.1667, 0.526], ["N", 0.5, 0.5, 0.526], ["N", 0.6667, 0.8333, 0.526], ["N", 0.5, 0.0, 0.526], ["N", 0.6667, 0.3333, 0.526], ["N", 0.8333, 0.6667, 0.526], ["N", 0.8333, 0.1667, 0.526], ["Ga", 0.0, 0.5, 0.4845], ["Ga", 0.1667, 0.8333, 0.4845], ["Ga", 0.0, 0.0, 0.4845], ["Ga", 0.1667, 0.3333, 0.4845], ["Ga", 0.3333, 0.6667, 0.4845], ["Ga", 0.3333, 0.1667, 0.4845], ["Ga", 0.5, 0.5, 0.4845], ["Ga", 0.6667, 0.8333, 0.4845], ["Ga", 0.5, 0.0, 0.4845], ["Ga", 0.6667, 0.3333, 0.4845], ["Ga", 0.8333, 0.6667, 0.4845], ["Ga", 0.8333, 0.1667, 0.4845], ["N", 0.1667, 0.6667, 0.471], ["N", 0.3333, 1.0, 0.471], ["N", 0.1667, 0.1667, 0.471], ["N", 0.3333, 0.5, 0.471], ["N", 0.5, 0.8333, 0.471], ["N", 0.5, 0.3333, 0.471], ["N", 0.6667, 0.6667, 0.471], ["N", 0.8333, 1.0, 0.471], ["N", 0.6667, 0.1667, 0.471], ["N", 0.8333, 0.5, 0.471], ["N", 0.0, 0.8333, 0.471], ["N", 1.0, 0.3333, 0.471], ["Ga", 0.1667, 0.6667, 0.4295], ["Ga", 0.3333, 1.0, 0.4295], ["Ga", 0.1667, 0.1667, 0.4295], ["Ga", 0.3333, 0.5, 0.4295], ["Ga", 0.5, 0.8333, 0.4295], ["Ga", 0.5, 0.3333, 0.4295], ["Ga", 0.6667, 0.6667, 0.4295], ["Ga", 0.8333, 1.0, 0.4295], ["Ga", 0.6667, 0.1667, 0.4295], ["Ga", 0.8333, 0.5, 0.4295], ["Ga", 0.0, 0.8333, 0.4295], ["Ga", 1.0, 0.3333, 0.4295], ["N", 0.0, 0.5, 0.4159], ["N", 0.1667, 0.8333, 0.4159], ["N", 0.0, 0.0, 0.4159], ["N", 0.1667, 0.3333, 0.4159], ["N", 0.3333, 0.6667, 0.4159], ["N", 0.3333, 0.1667, 0.4159], ["N", 0.5, 0.5, 0.4159], ["N", 0.6667, 0.8333, 0.4159], ["N", 0.5, 0.0, 0.4159], ["N", 0.6667, 0.3333, 0.4159], ["N", 0.8333, 0.6667, 0.4159], ["N", 0.8333, 0.1667, 0.4159], ["Ga", 0.0, 0.5, 0.3744], ["Ga", 0.1667, 0.8333, 0.3744], ["Ga", 0.0, 0.0, 0.3744], ["Ga", 0.1667, 0.3333, 0.3744], ["Ga", 0.3333, 0.6667, 0.3744], ["Ga", 0.3333, 0.1667, 0.3744], ["Ga", 0.5, 0.5, 0.3744], ["Ga", 0.6667, 0.8333, 0.3744], ["Ga", 0.5, 0.0, 0.3744], ["Ga", 0.6667, 0.3333, 0.3744], ["Ga", 0.8333, 0.6667, 0.3744], ["Ga", 0.8333, 0.1667, 0.3744], ["N", 0.1667, 0.6667, 0.3609], ["N", 0.3333, 1.0, 0.3609], ["N", 0.1667, 0.1667, 0.3609], ["N", 0.3333, 0.5, 0.3609], ["N", 0.5, 0.8333, 0.3609], ["N", 0.5, 0.3333, 0.3609], ["N", 0.6667, 0.6667, 0.3609], ["N", 0.8333, 1.0, 0.3609], ["N", 0.6667, 0.1667, 0.3609], ["N", 0.8333, 0.5, 0.3609], ["N", 0.0, 0.8333, 0.3609], ["N", 1.0, 0.3333, 0.3609], ["H", 0.3333, 1.0, 0.3393], ["H", 0.1667, 0.1667, 0.3393], ["H", 0.3333, 0.5, 0.3393], ["H", 0.5, 0.8333, 0.3393], ["H", 0.6667, 0.6667, 0.3393], ["H", 0.6667, 0.1667, 0.3393], ["H", 0.8333, 0.5, 0.3393], ["H", 0.0, 0.8333, 0.3393], ["H", 1.0, 0.3333, 0.3393], ["Ga", 0.0021, 0.4982, 0.0017], ["Ga", 0.164, 0.8291, 0.0012], ["Ga", 0.9977, 0.9986, 0.9976], ["Ga", 0.1694, 0.3329, 0.9958], ["Ga", 0.331, 0.6668, 0.9984], ["Ga", 0.3397, 0.1656, 0.0023], ["Ga", 0.5058, 0.5045, 0.0006], ["Ga", 0.6633, 0.8304, 0.0001], ["Ga", 0.4974, 0.9987, 0.998], ["Ga", 0.6639, 0.3308, 0.0015], ["Ga", 0.8301, 0.6633, 0.0081], ["Ga", 0.8342, 0.1726, 0.9969], ["N", 0.1658, 0.6666, 0.0149], ["N", 0.3307, 0.9936, 0.0147], ["N", 0.1678, 0.1652, 0.0113], ["N", 0.336, 0.5015, 0.012], ["N", 0.4982, 0.8333, 0.0127], ["N", 0.5024, 0.3385, 0.0151], ["N", 0.6679, 0.6707, 0.0164], ["N", 0.8329, 0.002, 0.011], ["N", 0.6636, 0.1642, 0.0131], ["N", 0.8342, 0.4986, 0.0154], ["N", 0.9985, 0.834, 0.0136], ["N", 0.0031, 0.3283, 0.0138], ["Ga", 0.167, 0.6667, 0.0554], ["Ga", 0.3339, 0.999, 0.0553], ["Ga", 0.1667, 0.1678, 0.0538], ["Ga", 0.3328, 0.5, 0.0539], ["Ga", 0.4988, 0.8333, 0.0543], ["Ga", 0.5007, 0.3346, 0.0557], ["Ga", 0.665, 0.6672, 0.0568], ["Ga", 0.8335, 0.0012, 0.0537], ["Ga", 0.6661, 0.1654, 0.0545], ["Ga", 0.8339, 0.4983, 0.0564], ["Ga", 0.0019, 0.8356, 0.0557], ["Ga", 0.0006, 0.3314, 0.0544], ["N", 0.0, 0.5, 0.0686], ["N", 0.1667, 0.8333, 0.0686], ["N", 0.0, 0.0, 0.0686], ["N", 0.1667, 0.3333, 0.0686], ["N", 0.3333, 0.6667, 0.0686], ["N", 0.3333, 0.1667, 0.0686], ["N", 0.5, 0.5, 0.0686], ["N", 0.6667, 0.8333, 0.0686], ["N", 0.5, 0.0, 0.0686], ["N", 0.6667, 0.3333, 0.0686], ["N", 0.8333, 0.6667, 0.0686], ["N", 0.8333, 0.1667, 0.0686], ["Ga", 0.0, 0.5, 0.1101], ["Ga", 0.1667, 0.8333, 0.1101], ["Ga", 0.0, 0.0, 0.1101], ["Ga", 0.1667, 0.3333, 0.1101], ["Ga", 0.3333, 0.6667, 0.1101], ["Ga", 0.3333, 0.1667, 0.1101], ["Ga", 0.5, 0.5, 0.1101], ["Ga", 0.6667, 0.8333, 0.1101], ["Ga", 0.5, 0.0, 0.1101], ["Ga", 0.6667, 0.3333, 0.1101], ["Ga", 0.8333, 0.6667, 0.1101], ["Ga", 0.8333, 0.1667, 0.1101], ["N", 0.1667, 0.6667, 0.1236], ["N", 0.3333, 1.0, 0.1236], ["N", 0.1667, 0.1667, 0.1236], ["N", 0.3333, 0.5, 0.1236], ["N", 0.5, 0.8333, 0.1236], ["N", 0.5, 0.3333, 0.1236], ["N", 0.6667, 0.6667, 0.1236], ["N", 0.8333, 1.0, 0.1236], ["N", 0.6667, 0.1667, 0.1236], ["N", 0.8333, 0.5, 0.1236], ["N", 0.0, 0.8333, 0.1236], ["N", 1.0, 0.3333, 0.1236], ["Ga", 0.1667, 0.6667, 0.1651], ["Ga", 0.3333, 1.0, 0.1651], ["Ga", 0.1667, 0.1667, 0.1651], ["Ga", 0.3333, 0.5, 0.1651], ["Ga", 0.5, 0.8333, 0.1651], ["Ga", 0.5, 0.3333, 0.1651], ["Ga", 0.6667, 0.6667, 0.1651], ["Ga", 0.8333, 1.0, 0.1651], ["Ga", 0.6667, 0.1667, 0.1651], ["Ga", 0.8333, 0.5, 0.1651], ["Ga", 0.0, 0.8333, 0.1651], ["Ga", 1.0, 0.3333, 0.1651], ["N", 0.0, 0.5, 0.1787], ["N", 0.1667, 0.8333, 0.1787], ["N", 0.0, 0.0, 0.1787], ["N", 0.1667, 0.3333, 0.1787], ["N", 0.3333, 0.6667, 0.1787], ["N", 0.3333, 0.1667, 0.1787], ["N", 0.5, 0.5, 0.1787], ["N", 0.6667, 0.8333, 0.1787], ["N", 0.5, 0.0, 0.1787], ["N", 0.6667, 0.3333, 0.1787], ["N", 0.8333, 0.6667, 0.1787], ["N", 0.8333, 0.1667, 0.1787], ["Ga", 0.0, 0.5, 0.2202], ["Ga", 0.1667, 0.8333, 0.2202], ["Ga", 0.0, 0.0, 0.2202], ["Ga", 0.1667, 0.3333, 0.2202], ["Ga", 0.3333, 0.6667, 0.2202], ["Ga", 0.3333, 0.1667, 0.2202], ["Ga", 0.5, 0.5, 0.2202], ["Ga", 0.6667, 0.8333, 0.2202], ["Ga", 0.5, 0.0, 0.2202], ["Ga", 0.6667, 0.3333, 0.2202], ["Ga", 0.8333, 0.6667, 0.2202], ["Ga", 0.8333, 0.1667, 0.2202], ["N", 0.1667, 0.6667, 0.2337], ["N", 0.3333, 1.0, 0.2337], ["N", 0.1667, 0.1667, 0.2337], ["N", 0.3333, 0.5, 0.2337], ["N", 0.5, 0.8333, 0.2337], ["N", 0.5, 0.3333, 0.2337], ["N", 0.6667, 0.6667, 0.2337], ["N", 0.8333, 1.0, 0.2337], ["N", 0.6667, 0.1667, 0.2337], ["N", 0.8333, 0.5, 0.2337], ["N", 0.0, 0.8333, 0.2337], ["N", 1.0, 0.3333, 0.2337], ["H", 0.3333, 1.0, 0.2553], ["H", 0.1667, 0.1667, 0.2553], ["H", 0.3333, 0.5, 0.2553], ["H", 0.5, 0.8333, 0.2553], ["H", 0.6667, 0.6667, 0.2553], ["H", 0.6667, 0.1667, 0.2553], ["H", 0.8333, 0.5, 0.2553], ["H", 0.0, 0.8333, 0.2553], ["H", 1.0, 0.3333, 0.2553], ["N", 0.7532, 0.6879, 0.7819], ["N", 0.4645, 0.6739, 0.7807], ["N", 0.7884, 0.1248, 0.8674], ["Si", 0.7357, 0.3427, 0.6893], ["N", 0.7214, 0.9206, 0.778], ["N", 0.3886, 0.364, 0.6773], ["O", 0.6395, 0.3899, 0.6728], ["B", 0.4171, 0.0883, 0.9482], ["N", 0.2834, 0.6625, 0.9593], ["B", 0.7784, 0.0003, 0.8003], ["N", 0.3076, 0.2135, 0.7207], ["Si", 0.0514, 0.5768, 0.6904], ["N", 0.8187, 0.5116, 0.7505], ["N", 0.0174, 0.8835, 0.8326], ["B", 0.2308, 0.2883, 0.9342], ["B", 0.1778, 0.1214, 0.707], ["N", 0.8687, 0.0461, 0.9237], ["Si", 0.0431, 0.821, 0.8626], ["B", 0.0201, 0.76, 0.6506], ["N", 0.8832, 0.703, 0.6368], ["N", 0.6444, 0.0105, 0.9196], ["B", 0.3992, 0.3423, 0.7079], ["B", 0.4194, 0.9396, 0.6938], ["B", 0.8573, 0.2801, 0.8684], ["B", 0.9024, 0.1779, 0.748], ["N", 0.6851, 0.1734, 0.6787], ["O", 0.9901, 0.3459, 0.8797], ["N", 0.9335, 0.7198, 0.7261], ["Si", 0.6672, 0.8101, 0.8429], ["Si", 0.7671, 0.7248, 0.8929], ["B", 0.9454, 0.5981, 0.7351], ["N", 0.0625, 0.5799, 0.7268], ["Si", 0.9183, 0.5234, 0.8363], ["O", 0.5338, 0.822, 0.831], ["B", 0.3237, 0.5393, 0.7781], ["N", 0.1848, 0.9482, 0.8832], ["N", 0.1363, 0.1561, 0.9198], ["N", 0.863, 0.4145, 0.9126], ["N", 0.7915, 0.5546, 0.8242], ["Si", 0.9734, 0.0151, 0.6687], ["N", 0.3223, 0.6414, 0.636], ["B", 0.9672, 0.7748, 0.6982], ["Si", 0.747, 0.4246, 0.8877], ["Si", 0.8432, 0.362, 0.9477], ["O", 0.7281, 0.6991, 0.9261], ["O", 0.5026, 0.4547, 0.7215], ["N", 0.5091, 0.9921, 0.7194], ["B", 0.4921, 0.1049, 0.8426], ["N", 0.2837, 0.405, 0.7861], ["Si", 0.4073, 0.9217, 0.75], ["O", 0.8979, 0.4479, 0.6819], ["O", 0.0466, 0.0911, 0.8672], ["O", 0.1072, 0.0041, 0.7234], ["N", 0.182, 0.3584, 0.9552], ["N", 0.1969, 0.3651, 0.6381], ["B", 0.7524, 0.6451, 0.8094], ["N", 0.484, 0.0398, 0.6321], ["O", 0.3606, 0.0145, 0.6819], ["O", 0.0687, 0.1655, 0.8159], ["Si", 0.1426, 0.2491, 0.7862], ["Si", 0.7773, 0.7473, 0.6583], ["Si", 0.1525, 0.4975, 0.948], ["B", 0.6521, 0.4621, 0.9578], ["N", 0.636, 0.6271, 0.6776], ["Si", 0.6135, 0.1261, 0.7956], ["N", 0.4671, 0.0401, 0.867], ["O", 0.3295, 0.2301, 0.8793], ["Si", 0.6417, 0.7508, 0.7702], ["B", 0.7237, 0.5857, 0.8472], ["B", 0.746, 0.358, 0.7505], ["N", 0.161, 0.8845, 0.6355], ["Si", 0.2452, 0.2641, 0.6577], ["N", 0.9883, 0.2495, 0.7708], ["N", 0.4875, 0.9474, 0.783], ["N", 0.012, 0.9728, 0.9563], ["N", 0.3847, 0.8031, 0.6836], ["B", 0.6546, 0.6834, 0.9502], ["O", 0.7317, 0.0691, 0.6283], ["O", 0.2639, 0.6912, 0.8129], ["N", 0.7095, 0.3835, 0.9617], ["O", 0.4192, 0.1764, 0.9681], ["Si", 0.2366, 0.0859, 0.747], ["O", 0.1737, 0.1307, 0.7725], ["B", 0.7624, 0.9793, 0.6452], ["Si", 0.6785, 0.1263, 0.7148], ["N", 0.0236, 0.0206, 0.6331], ["N", 0.3688, 0.8581, 0.9129], ["O", 0.5948, 0.3425, 0.9035], ["N", 0.5979, 0.5444, 0.9636], ["N", 0.6763, 0.7107, 0.7361], ["N", 0.0409, 0.7257, 0.6791], ["O", 0.3726, 0.3484, 0.928], ["B", 0.1446, 0.0121, 0.6341], ["O", 0.5489, 0.4736, 0.6295], ["B", 0.5043, 0.9496, 0.9277], ["O", 0.7255, 0.2993, 0.6281], ["N", 0.8053, 0.1927, 0.9576], ["N", 0.1565, 0.8377, 0.9585], ["B", 0.7915, 0.0873, 0.8392], ["O", 0.8466, 0.0486, 0.6674], ["O", 0.6439, 0.7875, 0.9624], ["N", 0.8166, 0.1205, 0.7271], ["N", 0.3175, 0.7537, 0.7362], ["N", 0.7019, 0.8318, 0.8793], ["O", 0.3113, 0.9974, 0.7538], ["N", 0.5305, 0.171, 0.8181], ["B", 0.998, 0.4293, 0.9016], ["Si", 0.894, 0.307, 0.792], ["Si", 0.7526, 0.9952, 0.8942], ["B", 0.0012, 0.0619, 0.9324], ["N", 0.8133, 0.9698, 0.8304], ["Si", 0.7898, 0.656, 0.7488], ["N", 0.0038, 0.4737, 0.8101], ["N", 0.7204, 0.8422, 0.6365], ["Si", 0.3395, 0.0175, 0.6484], ["N", 0.8093, 0.3749, 0.8584], ["Si", 0.5524, 0.4637, 0.6632], ["Si", 0.4354, 0.7863, 0.8019], ["N", 0.6759, 0.6699, 0.8329], ["N", 0.7267, 0.5667, 0.877], ["Si", 0.5646, 0.618, 0.7109], ["B", 0.3847, 0.7347, 0.7114], ["N", 0.1771, 0.5578, 0.6727], ["N", 0.391, 0.1041, 0.9198], ["O", 0.9338, 0.8056, 0.8896], ["N", 0.9071, 0.8531, 0.6826], ["Si", 0.1714, 0.1009, 0.8866], ["Si", 0.0021, 0.0226, 0.8349], ["Si", 0.6517, 0.1503, 0.6444], ["B", 0.188, 0.6265, 0.7455], ["Si", 0.3495, 0.9791, 0.8919], ["N", 0.9997, 0.4748, 0.963], ["O", 0.1253, 0.5042, 0.9142], ["Si", 0.2923, 0.81, 0.9458], ["N", 0.1264, 0.1456, 0.6813], ["O", 0.0258, 0.662, 0.8564], ["N", 0.2855, 0.1391, 0.6362], ["Si", 0.4278, 0.265, 0.9072], ["N", 0.6975, 0.29, 0.7238], ["N", 0.7392, 0.2744, 0.7752], ["N", 0.1941, 0.5588, 0.7706], ["B", 0.2215, 0.5029, 0.6483], ["B", 0.3041, 0.6907, 0.6637], ["N", 0.7788, 0.1395, 0.8111], ["B", 0.7729, 0.0843, 0.9371], ["O", 0.4318, 0.6429, 0.7107], ["B", 0.152, 0.5753, 0.7988], ["B", 0.088, 0.9079, 0.9534], ["N", 0.4498, 0.9714, 0.9572]]}, "definitions": "The barrier for holes is the channel's valence edge less the insulator's, and that for electrons is the insulator's conduction edge less the channel's. By our own rule, the glass's valence edge passes over one filled level for every 20 anions, which in oxides usually puts it 0.2 to 0.7 eV under the highest, and with nitrogen can put it further. Its conduction edge passes over up to as many empty levels that are spread over fewer than ten atoms.", "run_times": ["r²SCAN and HSE06 on the channel's crystal (4 atoms): 11 s on 16 vCPUs (Intel Xeon).", "melt, quench and vibrations of the glass with PET-MAD, 6 runs (138 atoms): 3,521 to 3,657 s each on 4 vCPUs (AMD EPYC).", "r²SCAN relaxation of the glass in the DFT code, with no result, 2 runs: 239 to 408 s each on 16 vCPUs (AMD EPYC, Intel Xeon).", "r²SCAN relaxation of the glass in the DFT code, 4 runs (138 atoms): 131 to 384 s each on 16 vCPUs (AMD EPYC, Intel Xeon).", "levels of the glass in the DFT code, once with HSE06 and twice with dielectric-dependent PBE0, 4 runs (138 atoms): 196 to 480 s each on 16 vCPUs (AMD EPYC, Intel Xeon).", "melt and quench of the insulator on the channel with PET-MAD, 10 runs (317 atoms): 929 to 4,450 s each on 16 vCPUs (AMD EPYC, Intel Xeon).", "r²SCAN relaxation of the stack in the DFT code, 10 runs (407 atoms): 324 to 1,122 s each on 16 vCPUs (AMD EPYC, Intel Xeon)."]}